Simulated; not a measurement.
{"formula": "MnFe14Zn", "space_group": "Cmmm", "property": "plasma frequency and Fermi velocity", "method": {"name": "r²SCAN", "program": "The DFT code and BoltzTraP2 26.3.1", "known_error": "In our tests on 28 metals, its plasma frequencies missed the measured ones by 13% in the median and were mostly too high, most of all in the magnets Fe and FeSn, at 1.7 and 2.6 times the measured."}, "notes": ["BoltzTraP2 interpolated the bands from 9439 irreducible k-points. The sums over the Fermi surface are at 300 K, without spin–orbit coupling. The plasma frequency is Drude's, unscreened. All electrons are taken to have one mean free path λ, which isn't calculated. Correlations that make electrons heavier are left out.", "These are the figures of the magnetic order that is given, and can change much with that order.", "The remaining notes are on the crystal's structure and ground state.", "r²SCAN puts the magnetic metals Cr, Fe and Co too low in energy beside many of their compounds, so one that has been made can seem unstable, most of all where that element is among its competing phases.", "r²SCAN can give a metal moments that are too large, or that the real one lacks, and can choose the wrong order."], "structure": {"cell": {"a": 5.788, "b": 8.178, "c": 8.111}, "sites": [["Mn", "2a", 0, 0, 0], ["Fe", "2c", 0.5, 0, 0.5], ["Fe", "2d", 0, 0, 0.5], ["Fe", "4e", 0.25, 0.25, 0], ["Fe", "4f", 0.25, 0.25, 0.5], ["Fe", "8n", 0, 0.2469, 0.2474], ["Fe", "8o", 0.2515, 0, 0.2579], ["Zn", "2b", 0.5, 0, 0]], "relaxed_in": "r²SCAN", "starting_structure": "a calculated one from the Alexandria database"}, "values": {"plasma_frequency_eV": 5.05, "rms_fermi_velocity_1e5_m_per_s": 4.09, "resistivity_times_mean_free_path_1e-16_ohm_m2": 11.2, "lowest_plasma_frequency_eV": 4.91, "highest_plasma_frequency_eV": 5.24, "resistivity_times_mean_free_path_along_best_axis_1e-16_ohm_m2": 9.07, "resistivity_times_mean_free_path_along_worst_axis_1e-16_ohm_m2": 13.6, "spin_polarisation_of_current_percent": 73}, "ground_state": {"method": "r²SCAN", "program": "dft", "energy_above_hull_meV_per_atom": 55, "magnetic_order": "ferromagnetic"}, "notes_on_the_results": {"notes": ["The plasma frequency is 5.24 eV along a, 5.01 along b and 4.91 along c, with a root mean square of 5.05.", "The resistivity times λ is 9.07 × 10⁻¹⁶ Ω m² along a, 11.9 along b and 13.6 along c, with a harmonic mean of 11.2.", "The mean plasma frequency is 4.70 eV for the majority spin and 1.87 eV for the minority spin, which add in squares. In these sums the two spins have 0.14 and 0.56 states per eV and atom, with root-mean-square velocities of 8.49 and 1.69 × 10⁵ m/s. With one relaxation time, the current's spin polarisation is 73%, in favour of the majority spin."]}, "run_times": {"this_property": ["r²SCAN single point with band energies, 75 runs (16 atoms, 1,024 k-points, spin-polarised): from 45 s (bands at 237 k-points) to 5.3 min (bands at 236 k-points) on 16 vCPUs, summing to 2.7 h.", "BoltzTraP2, band interpolation and Boltzmann transport, 4 runs (16 atoms, 26 bands): from 37 s (78 irreducible k-points) to 52 s (1,281 irreducible k-points) on 4 vCPUs (AMD EPYC), summing to 2.9 min.", "BoltzTraP2, band interpolation and Boltzmann transport, 2 runs (16 atoms, 26 bands): 90 s (3,543 irreducible k-points) and 6.2 min (9,439 irreducible k-points) on 32 vCPUs.", "Together these used 48 vCPU-hours."]}}